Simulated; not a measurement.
{"formula": "SrV0.25Ge0.75O3", "space_group": "Pm-3m", "property": "random alloy", "of": {"alloy": "SrV1-xGexO3", "x": 0.75}, "method": {"name": "r²SCAN+U (U = 1 eV on V) on a special quasirandom cell of 80 atoms, at 0 K and without the entropy of mixing; the gap is HSE06's without spin–orbit coupling, from that cell's highest filled level to its lowest empty one", "program": "The DFT code, and icet 4.0 for the arrangement", "known_error": "In our tests on seven magnetic oxides of Ti or V, HSE06's gap was 0.9 to 2.2 eV wider than the measured one."}, "notes": ["The gap is that of one small arrangement, whose outermost levels may lie on a few atoms, so it can differ in a larger cell.", "In our tests two codes' mixing energies differed by up to 1.3 meV per atom, which here would be 0.03 eV in the interaction parameter.", "HSE06 can hold up the moments of an open d shell, and open a false gap in a compound that is really a metal, or make a real gap far too wide.", "r²SCAN+U can choose the wrong magnetic order for an end member, or give one to a crystal that really has none.", "The cell holds only 4 V atoms, so it is a rough stand-in for a random alloy.", "The distances are means over each shared site's 6 nearest atoms.", "Our list of phases has no other structure of this formula, so none was compared."], "caution": "Some of these results are doubtful; see the notes after them.", "structure": {"cell": {"a": 3.82}, "sites": [["Sr", "1a", 0, 0, 0], [{"V": 0.25, "Ge": 0.75}, "1b", 0.5, 0.5, 0.5], ["O", "3c", 0, 0.5, 0.5]], "relaxed_in": "r²SCAN+U", "starting_structure": "one between the relaxed SrVO3 and SrGeO3, both begun in the structure of SrVO3, which is a measured one from the Crystallography Open Database"}, "values": {"band_gap_eV": 2.45, "mixing_energy_meV_per_atom": -7.1, "interaction_parameter_eV_per_shared_site": -0.19, "formation_energy_eV_per_atom": -2.637, "net_spin_moment_μB_per_atom": 0.05, "mean_sizes_of_spin_moments_in_atomic_spheres_μB": {"V": 0.78}, "density_g_per_cm3": 6.04, "volume_Å3_per_atom": 11.14, "volume_above_vegards_law_percent": 0.5, "mean_nearest_neighbour_distances_Å": {"V–O": 1.94, "Ge–O": 1.9}}, "ground_state": {"method": "r²SCAN+U", "program": "dft", "energy_above_hull_meV_per_atom": 63}, "notes_on_the_results": {"notes": ["By a learned potential, SrVO3 would distort in this structure and gain 10 meV per atom. Its energy and volume leave that out, while the alloy's cell was free to distort, so the mixing energy may be too low, and the departure from Vegard's law may be the distortion's.", "Among measured and predicted phases the hull is of SrGeO3 (P-1), Sr3V2O8 (R-3m), V2O3 (C2/c) and Ge, and lies 70 meV per atom below the end members in this structure, from which the mixing energy is taken.", "The cell's spins were started in the ferromagnetic order that was found for SrVO3, with its ions' orbitals filled as in the end members. No other start was tried, so a lower state may exist, and a real alloy's spins may be disordered. The mixing energy is taken from each end member's own lowest state, which for SrGeO3 has no moments.", "A U can give moments to a compound with one d electron that really has none, as it does the metal SrVO₃, and VO₂, whose ions really pair. An end member here has similarly small moments, so the alloy's values may share that doubt.", "The structure is the supercell's average, in SrVO3's symmetry, and the atoms lie up to 0.11 Å from its sites. A learned potential took the relaxation's first steps, and DFT finished it.", "The formation energy is relative to fcc Sr (ferromagnetic in r²SCAN, unlike the real metal; the moments lower it by about 8 meV per atom), diamond Ge, V's fitted energy and O₂'s fitted energy."]}, "run_times": {"this_property": ["r²SCAN+U single point, 15 runs: from 3 s (5 atoms, 500 k-points, light settings) to 40 s (10 atoms, 810 k-points, spin-polarised) on 4 vCPUs, summing to 1.9 min.", "r²SCAN+U single point, 2 runs (20 atoms, spin-polarised): 10 s (256 k-points, light settings) and 18 s (512 k-points) on 16 vCPUs (AMD EPYC).", "r²SCAN+U single point (80 atoms, 5×5×5 k-mesh, spin-polarised): 13 min on 32 vCPUs (Intel Xeon).", "r²SCAN+U search for the lowest filling of the orbitals, 2 runs (5 atoms, 54 k-points, spin-polarised, light settings): 1 to 19 s each on 4 vCPUs (Intel Xeon 6975P-C).", "r²SCAN+U relaxation, 2 runs (spin-polarised, 5 steps): 9 s (5 atoms, 686 k-points) and 21 s (10 atoms, 384 k-points) on 4 vCPUs (Intel Xeon 6975P-C).", "r²SCAN+U relaxation, 2 runs (spin-polarised): 33 s (20 atoms, 512 k-points, 6 steps) and 15 min (80 atoms, 48 k-points, 7 steps) on 16 vCPUs (AMD EPYC).", "r²SCAN+U single point, 3 runs (spin-polarised, light settings): from 4 s (5 atoms, 500 k-points) to 16 s (10 atoms, 250 k-points) on 4 vCPUs (Intel Xeon 6975P-C), summing to 28 s.", "r²SCAN+U relaxation (20 atoms, 196 k-points, spin-polarised, 6 steps): 50 s on 16 vCPUs (AMD EPYC).", "r²SCAN+U single point with band energies, 2 runs (5 atoms, 2,048 k-points, spin-polarised): 7 s (bands at 4 k-points) and 15 s (bands at 140 k-points) on 4 vCPUs (Intel Xeon).", "r²SCAN+U single point with band energies, 3 runs (80 atoms, 5×5×5 k-mesh, spin-polarised): from 8.9 min (bands at 15 k-points) to 14 min (bands at 119 k-points) on 32 vCPUs (AMD EPYC), summing to 35 min.", "The learned potential PET-MAD, first guess at the structure, which DFT may not use (5 atoms): 9 s on 4 vCPUs (AMD EPYC).", "r²SCAN single point, 3 runs (5 atoms): from 6 s (256 k-points, spin-polarised) to 6 s (686 k-points) on 4 vCPUs (AMD EPYC), summing to 18 s.", "r²SCAN relaxation, 3 runs (5 atoms): from 5 s (256 k-points, 2 steps) to 8 s (500 k-points, 6 steps) on 4 vCPUs (AMD EPYC), summing to 20 s.", "r²SCAN single point with band energies, 2 runs (5 atoms, 686 k-points): 5 s (bands at 4 k-points) and 7 s (bands at 85 k-points) on 4 vCPUs (AMD EPYC).", "The learned potential PET-OMat, relaxations of the shaken end members, with the choice of their supercell (80 atoms): 93 s on 4 vCPUs (AMD EPYC).", "icet and the learned potential PET-OMat, search for a special quasirandom structure, and its relaxation to start DFT from (80 atoms): 51 s on 4 vCPUs (AMD EPYC).", "HSE06 single point with band energies (80 atoms, 8 k-points, bands at 2 k-points, spin-polarised): 5.0 min on 32 vCPUs (AMD EPYC).", "Together these used 33 vCPU-hours.", "Its runs, timed or not, include those on its pure end members."]}}